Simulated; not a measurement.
{"material": "MgEr on AlN(10-10)", "family": "contacts to nitride semiconductors", "design": {"semiconductor": "AlN", "face": "(10-10)", "contact": "MgEr"}, "name": "MgEr on AlN(10-10)", "semiconductor": "AlN", "semiconductor_face": "(10-10)", "contact": "MgEr", "contact_structure": "relaxed from COD 1524576", "contact_space_group": "Pm-3m", "spin": "none, so any magnetic order is left out", "terminating_element": null, "segregated_element": null, "method": "Periodic cells of alternating semiconductor and contact, each with two interfaces and its own orientation of the contact, which takes the strain. The learned potential PET-MAD chose each cell's endings and arrangement. Our DFT code then relaxed all but the semiconductor's middle in r²SCAN (PAW, 480 eV). A barrier joins r²SCAN's Fermi level to the bulk's HSE06 band edges through the electrostatic potential in that middle, with spin–orbit coupling in the valence edge. It and the interface energy are means of the cell's two interfaces. The interface energy is against the bulk semiconductor and the strained contact, whose strain energy is the learned potential's, at the chemical potentials given, which are in the middle of any range that is left free, and against the pure element for any added atoms. That with no reservoir has each cell at the potentials that favour it least, of those that the two crystals allow. A relaxation has settled once its forces are under 0.12 eV/Å and the next step promises under 0.03 eV, or once they are under 0.35 eV/Å and two steps have gained under 0.03 eV.", "check_against_measurements": {"summary": "This method failed its comparison with measurements on such contacts. Against published electron barriers of 13 contacts on GaN and AlN, it was 1.16 eV off (root mean square), though studies of n-type and p-type layers differ by more than that among themselves. Within one study, the difference between two contacts was 1.00 eV off, which is worse than the 0.42 eV of predicting none. AlGaN₂, BN, most compounds and interface energies are unchecked. That comparison came before the search was made to favour stoichiometric faces, and a rerun of most of its cases was still worse than predicting none. The calculated gaps of GaN and AlN are 3.15 and 5.61 eV, against a measured 3.43 (Liu et al., MRS Proceedings) and 6.02 (Physical Review B 82, 075208, 2010). So these values are this method's, and aren't known to be a real contact's.", "properties": {}}, "known_limit": "Where our DFT code holds a lanthanide's 4f shell in the core, it uses pslibrary's PAW files with an added f projector. That projector was set by agreement with VASP, so a repeat in VASP isn't wholly independent.", "notes": ["the 4f electrons of Er are held in the core, as for a trivalent atom", "every interface is clean and at 0 K; the search lets the outer 3 to 4 Å of each crystal mix, which for a reactive metal can take up most or all of the contact, as that may be only 11 Å thick", "the search is short and can miss the lowest arrangement, and the barriers have no image lowering or band bending", "the k-mesh is shifted to leave out the zone's centre, so states at a band's very edge aren't sampled; a negative barrier means that the Fermi level lies in the band, and its size is rough", "VASP supplied the band edges' small steps from the k-mesh to the true extrema, and the spin–orbit shift", "the learned potential was given Y in place of Er", "in choosing the cells, any more or less N than a stoichiometric face has was priced at whichever end of the semiconductor's range of chemical potentials favours it least"], "caution": "Some of these results are doubtful; see the notes after them.", "electron_barrier_eV": 2.58, "hole_barrier_eV": 3.03, "hse06_band_gap_eV": 5.61, "interface_energy_J_per_m2": 0.96, "interface_energy_with_no_reservoir_J_per_m2": 1.01, "values_are": "means over the cells", "cells_without_a_result": 0, "barrier_standard_error_eV": 0.27, "barrier_standard_error_is": "from the 0.27 eV by which such a contact's cells usually scatter", "chemical_potentials_against_the_elements_eV": {"Al": -1.63, "N": -1.63, "Mg": -0.09, "Er": -0.09}, "cells": [{"contact_face": "(111)", "contact_strains_percent": [1.1, -6.5], "area_angstrom2": 46.3, "formula": "Al54Er13Mg10N54", "electron_barrier_eV": 2.58, "hole_barrier_eV": 3.03, "interface_energy_J_per_m2": 0.96, "rough_electron_barriers_at_the_semiconductors_upper_and_lower_faces_from_the_field_in_its_middle_eV": [2.7, 2.45], "k_mesh": [6, 4, 1], "largest_force_eV_per_angstrom": 0.108, "relaxation_settled": true, "thickest_mixed_layer_angstrom": 1.6, "contact_atoms": 23, "contact_atoms_over_3.6_angstrom_from_the_semiconductors": 12, "structure_from_the_learned_potential": {"lattice_angstrom": [[0.0, 4.974, 0.0], [-9.318, 0.0, 0.0], [-0.845, 2.437, 37.919]], "species": ["Er", "Er", "Mg", "Mg", "Er", "Al", "Er", "N", "Al", "N", "N", "Al", "Al", "N", "N", "N", "Al", "Al", "N", "Al", "Al", "Al", "N", "N", "N", "N", "N", "Al", "Al", "Al", "Al", "N", "Al", "N", "Al", "N", "Al", "N", "Al", "N", "Al", "N", "Al", "N", "Al", "N", "Al", "N", "Al", "N", "Al", "N", "Al", "N", "Al", "N", "Al", "N", "Al", "N", "Al", "N", "Al", "N", "Al", "N", "Al", "N", "Al", "N", "Al", "N", "Al", "N", "Al", "N", "Al", "N", "Al", "N", "Al", "N", "Al", "N", "Al", "N", "Al", "N", "Al", "N", "Al", "Al", "Al", "N", "N", "N", "Al", "Al", "N", "Al", "N", "N", "N", "Al", "N", "Al", "Al", "N", "N", "Al", "Al", "N", "N", "Er", "Al", "Er", "Er", "Mg", "Mg", "Er", "Er", "Mg", "Mg", "Er", "Er", "Mg", "Mg", "Er", "Er", "Mg", "Mg"], "cartesian_positions_angstrom": [[-8.066, 2.801, -15.707], [-3.162, 0.294, -15.216], [-5.129, 2.778, -14.2], [-9.085, 0.319, -14.136], [-1.753, 2.764, -13.087], [-7.955, 2.826, -12.747], [-6.229, 0.255, -11.845], [-6.372, 2.834, -11.459], [-3.035, 4.973, -11.257], [-9.316, 3.048, -11.236], [-3.008, 3.087, -11.22], [-0.021, 4.966, -11.178], [-4.646, 2.514, -10.444], [-4.566, 0.619, -10.404], [-1.537, 0.605, -10.291], [-7.831, 0.576, -10.279], [-1.534, 2.48, -10.202], [-7.788, 2.444, -10.204], [-4.678, 3.086, -8.625], [-4.658, 4.995, -8.589], [-7.765, 4.97, -8.497], [-1.552, 4.982, -8.471], [-7.767, 3.079, -8.486], [-1.54, 3.09, -8.475], [-6.197, 0.597, -7.652], [-3.124, 0.601, -7.642], [-9.316, 0.596, -7.604], [-3.137, 2.5, -7.634], [-6.19, 2.494, -7.628], [-9.314, 2.486, -7.57], [-6.206, 0.016, -5.832], [-6.206, 3.088, -5.847], [-3.112, 0.016, -5.827], [-3.114, 3.088, -5.851], [0.001, 0.01, -5.803], [0.002, 3.09, -5.813], [-7.765, 2.501, -4.931], [-7.765, 0.602, -4.931], [-4.659, 2.501, -4.931], [-4.659, 0.602, -4.931], [-1.553, 2.501, -4.931], [-1.553, 0.602, -4.931], [-4.659, 0.014, -3.138], [-4.659, 3.089, -3.138], [-1.553, 0.014, -3.138], [-1.553, 3.089, -3.138], [-7.765, 0.014, -3.138], [-7.765, 3.089, -3.138], [-6.212, 2.501, -2.242], [-6.212, 0.602, -2.242], [-3.106, 2.501, -2.242], [-3.106, 0.602, -2.242], [0.0, 2.501, -2.242], [0.0, 0.602, -2.242], [-3.106, 0.014, -0.448], [-3.106, 3.089, -0.448], [0.0, 0.014, -0.448], [0.0, 3.089, -0.448], [-6.212, 0.014, -0.448], [-6.212, 3.089, -0.448], [-4.659, 2.501, 0.448], [-4.659, 0.602, 0.448], [-1.553, 2.501, 0.448], [-1.553, 0.602, 0.448], [-7.765, 2.501, 0.448], [-7.765, 0.602, 0.448], [-1.553, 0.014, 2.242], [-1.553, 3.089, 2.242], [-7.765, 0.014, 2.242], [-7.765, 3.089, 2.242], [-4.659, 0.014, 2.242], [-4.659, 3.089, 2.242], [-3.106, 2.501, 3.138], [-3.106, 0.602, 3.138], [0.0, 2.501, 3.138], [0.0, 0.602, 3.138], [-6.212, 2.501, 3.138], [-6.212, 0.602, 3.138], [0.0, 0.014, 4.931], [0.0, 3.089, 4.931], [-6.212, 0.014, 4.931], [-6.212, 3.089, 4.931], [-3.106, 0.014, 4.931], [-3.106, 3.089, 4.931], [-1.554, 2.5, 5.814], [-1.552, 0.602, 5.839], [-7.763, 2.503, 5.825], [-7.764, 0.602, 5.846], [-4.658, 2.5, 5.812], [-4.662, 0.603, 5.836], [-4.664, 4.983, 7.609], [-1.551, 4.983, 7.617], [-7.765, 4.984, 7.627], [-4.653, 3.089, 7.613], [-1.556, 3.087, 7.615], [-7.756, 3.087, 7.642], [-3.104, 2.499, 8.494], [-0.007, 2.495, 8.504], [-3.118, 0.602, 8.523], [-6.19, 2.501, 8.512], [-9.312, 0.599, 8.546], [-6.214, 0.604, 8.555], [-0.107, 3.098, 10.276], [-3.129, 4.98, 10.288], [-6.052, 3.103, 10.302], [-6.17, 4.975, 10.316], [-0.052, 4.971, 10.319], [-3.101, 3.098, 10.33], [-1.601, 0.601, 11.196], [-1.577, 2.484, 11.203], [-4.581, 2.483, 11.245], [-4.64, 0.594, 11.308], [-7.76, 0.314, 11.381], [-7.748, 2.685, 11.643], [-8.351, 0.211, 13.216], [-2.113, 0.239, 13.334], [-5.411, 0.252, 13.434], [-0.524, 2.731, 14.185], [-6.911, 2.734, 14.897], [-3.686, 2.727, 15.583], [-8.65, 0.252, 15.979], [-0.754, 2.738, 17.185], [-5.52, 0.249, 16.855], [-7.02, 2.738, 18.277], [-2.518, 0.248, 17.934], [-8.797, 0.253, 19.045], [-3.946, 2.735, 19.243], [-5.71, 0.252, 20.409], [-0.909, 2.741, 20.338], [-7.132, 2.743, 21.988], [-2.645, 0.249, 21.253]]}, "structure_relaxed_in_r2scan": {"lattice_angstrom": [[0.0, 4.974, 0.0], [-9.318, 0.0, 0.0], [-0.82, 2.439, 37.511]], "species": ["Er", "Er", "Mg", "Mg", "Er", "Al", "Er", "N", "Al", "N", "N", "Al", "Al", "N", "N", "N", "Al", "Al", "N", "Al", "Al", "Al", "N", "N", "N", "N", "N", "Al", "Al", "Al", "Al", "N", "Al", "N", "Al", "N", "Al", "N", "Al", "N", "Al", "N", "Al", "N", "Al", "N", "Al", "N", "Al", "N", "Al", "N", "Al", "N", "Al", "N", "Al", "N", "Al", "N", "Al", "N", "Al", "N", "Al", "N", "Al", "N", "Al", "N", "Al", "N", "Al", "N", "Al", "N", "Al", "N", "Al", "N", "Al", "N", "Al", "N", "Al", "N", "Al", "N", "Al", "N", "Al", "Al", "Al", "N", "N", "N", "Al", "Al", "N", "Al", "N", "N", "N", "Al", "N", "Al", "Al", "N", "N", "Al", "Al", "N", "N", "Er", "Al", "Er", "Er", "Mg", "Mg", "Er", "Er", "Mg", "Mg", "Er", "Er", "Mg", "Mg", "Er", "Er", "Mg", "Mg"], "cartesian_positions_angstrom": [[-7.994, 2.793, -15.589], [-3.076, 0.285, -15.14], [-5.043, 2.765, -14.09], [-9.054, 0.312, -14.094], [-1.7, 2.744, -13.056], [-7.938, 2.858, -12.715], [-6.239, 0.287, -11.83], [-6.362, 2.87, -11.419], [-3.043, 5.004, -11.335], [-9.312, 3.065, -11.185], [-2.999, 3.106, -11.217], [-0.035, 4.983, -11.194], [-4.638, 2.524, -10.458], [-4.578, 0.622, -10.407], [-1.555, 0.618, -10.287], [-7.839, 0.591, -10.276], [-1.541, 2.491, -10.205], [-7.786, 2.456, -10.197], [-4.674, 3.09, -8.611], [-4.658, 4.999, -8.617], [-7.766, 4.981, -8.514], [-1.561, 4.992, -8.498], [-7.766, 3.09, -8.467], [-1.544, 3.099, -8.459], [-6.195, 0.602, -7.65], [-3.128, 0.605, -7.636], [-9.32, 0.6, -7.6], [-3.138, 2.505, -7.643], [-6.187, 2.5, -7.636], [-9.317, 2.492, -7.578], [-6.205, 0.018, -5.846], [-6.206, 3.088, -5.837], [-3.113, 0.017, -5.841], [-3.114, 3.088, -5.839], [-0.0, 0.012, -5.817], [0.001, 3.092, -5.804], [-7.765, 2.501, -4.931], [-7.765, 0.602, -4.931], [-4.659, 2.501, -4.931], [-4.659, 0.602, -4.931], [-1.553, 2.501, -4.931], [-1.553, 0.602, -4.931], [-4.659, 0.014, -3.138], [-4.659, 3.089, -3.138], [-1.553, 0.014, -3.138], [-1.553, 3.089, -3.138], [-7.765, 0.014, -3.138], [-7.765, 3.089, -3.138], [-6.212, 2.501, -2.242], [-6.212, 0.602, -2.242], [-3.106, 2.501, -2.242], [-3.106, 0.602, -2.242], [0.0, 2.501, -2.242], [0.0, 0.602, -2.242], [-3.106, 0.014, -0.448], [-3.106, 3.089, -0.448], [0.0, 0.014, -0.448], [0.0, 3.089, -0.448], [-6.212, 0.014, -0.448], [-6.212, 3.089, -0.448], [-4.659, 2.501, 0.448], [-4.659, 0.602, 0.448], [-1.553, 2.501, 0.448], [-1.553, 0.602, 0.448], [-7.765, 2.501, 0.448], [-7.765, 0.602, 0.448], [-1.553, 0.014, 2.242], [-1.553, 3.089, 2.242], [-7.765, 0.014, 2.242], [-7.765, 3.089, 2.242], [-4.659, 0.014, 2.242], [-4.659, 3.089, 2.242], [-3.106, 2.501, 3.138], [-3.106, 0.602, 3.138], [0.0, 2.501, 3.138], [0.0, 0.602, 3.138], [-6.212, 2.501, 3.138], [-6.212, 0.602, 3.138], [0.0, 0.014, 4.931], [0.0, 3.089, 4.931], [-6.212, 0.014, 4.931], [-6.212, 3.089, 4.931], [-3.106, 0.014, 4.931], [-3.106, 3.089, 4.931], [-1.558, 2.5, 5.83], [-1.556, 0.601, 5.83], [-7.766, 2.502, 5.839], [-7.766, 0.601, 5.834], [-4.658, 2.501, 5.828], [-4.661, 0.602, 5.829], [-4.672, 4.987, 7.627], [-1.574, 4.985, 7.631], [-7.782, 4.989, 7.638], [-4.662, 3.09, 7.611], [-1.578, 3.087, 7.613], [-7.775, 3.089, 7.637], [-3.121, 2.503, 8.535], [-0.03, 2.498, 8.523], [-3.13, 0.601, 8.538], [-6.206, 2.505, 8.524], [-9.337, 0.603, 8.526], [-6.227, 0.609, 8.531], [-0.14, 3.102, 10.274], [-3.151, 4.992, 10.345], [-6.086, 3.115, 10.282], [-6.197, 4.994, 10.32], [-0.092, 4.982, 10.322], [-3.126, 3.103, 10.339], [-1.62, 0.612, 11.234], [-1.604, 2.499, 11.256], [-4.621, 2.506, 11.28], [-4.683, 0.616, 11.282], [-7.802, 0.372, 11.277], [-7.761, 2.699, 11.59], [-8.15, 0.234, 13.147], [-1.896, 0.247, 13.411], [-5.177, 0.262, 13.429], [-0.326, 2.743, 14.181], [-6.734, 2.736, 14.803], [-3.505, 2.731, 15.478], [-8.491, 0.258, 15.858], [-0.632, 2.744, 17.02], [-5.376, 0.25, 16.787], [-6.903, 2.734, 18.107], [-2.373, 0.25, 17.789], [-8.653, 0.248, 18.868], [-3.859, 2.735, 19.007], [-5.583, 0.251, 20.215], [-0.806, 2.737, 20.119], [-7.048, 2.738, 21.762], [-2.509, 0.242, 21.043]]}}], "notes_on_the_results": {"notes": ["in its cell the two crystals have mixed, so the interface isn't abrupt: the barrier there is that of the mixed layer found, and not of the contact's own crystal and face, and the interface energy includes the heat of that reaction, as far as this thin cell and short search let it go"]}, "run_times": ["structure search with the learned potential PET-MAD (131 atoms): 411 s on 16 vCPUs (Intel Xeon).", "r²SCAN relaxation in our DFT code (131 atoms): 200 s on 16 vCPUs (AMD EPYC).", "r²SCAN single point in our DFT code (131 atoms): 398 s on 16 vCPUs (AMD EPYC)."]}